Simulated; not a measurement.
{"formula": "Sc3.75Zr1.25Sn3", "space_group": "P6_3/mcm", "property": "random alloy", "of": {"alloy": "(Sc1-xZrx)5Sn3", "x": 0.25}, "method": {"name": "r²SCAN on a special quasirandom cell of 64 atoms, at 0 K and without the entropy of mixing", "program": "The DFT code, and icet 4.0 for the arrangement", "known_error": "We have no test on such alloys, and in our tests on eight alloys of two metals, the mixing energy missed the measured or fitted one by 17 meV per atom on average, and by 48 in Cu–Au."}, "notes": ["Neither end member was found to have moments, and the cell was calculated without spin.", "Zr is spread evenly over 2 kinds of site, though real atoms may prefer one.", "The formation energy is relative to hcp Sc (ferromagnetic in r²SCAN, unlike the real metal; the moments lower that metal by about 40 meV per Sc atom), ω-Zr (lower in r²SCAN than its usual form) and grey Sn.", "r²SCAN puts grey tin, the reference for Sn, about 0.1 eV per atom too far below white tin, the metal (against the real difference in Mehl et al., arXiv:2010.07168). So a metal's formation energy can be about 0.1 eV too high for each Sn atom, as our fit to measured intermetallics also finds, with a wide scatter. That changes its energy above the hull only where elemental Sn is a competing phase."], "structure": {"cell": {"a": 8.45, "c": 6.002}, "sites": [[{"Sc": 0.75, "Zr": 0.25}, "4d", "1/3", "2/3", 0], [{"Sc": 0.75, "Zr": 0.25}, "6g", 0.2402, 0, 0.25], ["Sn", "6g", 0.6077, 0, 0.25]], "relaxed_in": "r²SCAN", "starting_structure": "one between the relaxed Sc5Sn3 and Zr5Sn3, both begun in the structure of Sc5Sn3, which is a measured one from the Crystallography Open Database"}, "values": {"mixing_energy_meV_per_atom": 13.3, "interaction_parameter_eV_per_shared_site": 0.114, "formation_energy_eV_per_atom": -0.71, "density_g_per_cm3": 5.72, "volume_Å3_per_atom": 23.19, "volume_above_vegards_law_percent": -0.3}, "ground_state": {"method": "r²SCAN", "program": "dft", "energy_above_hull_meV_per_atom": 13}, "notes_on_the_results": {"notes": ["The mixing energy takes the end members on the cell's own k-points, and would be 13.2 meV per atom with them on their usual meshes. In our tests on small cells of metals, the k-points left errors of up to 4 meV per atom in the mixing energy.", "The structure is the supercell's average, in Sc5Sn3's symmetry, and the atoms lie up to 0.08 Å from its sites. A learned potential took the relaxation's first steps, and DFT finished it."]}, "run_times": {"this_property": ["r²SCAN single point, 8 runs (16 atoms): from 13 s (150 k-points, light settings) to 85 s (150 k-points, spin-polarised, light settings) on 4 vCPUs, summing to 4.9 min.", "r²SCAN single point, 6 runs (16 atoms, spin-polarised): from 20 s to 67 s (both of those: 150 k-points, light settings) on 16 vCPUs, summing to 3.8 min.", "r²SCAN relaxation (16 atoms, 150 k-points, 5 steps): 12 s on 16 vCPUs (AMD EPYC).", "r²SCAN single point with band energies (16 atoms, 175 k-points, bands at 78 k-points): 9 s on 16 vCPUs (AMD EPYC).", "r²SCAN single point with density of states (16 atoms, 80 k-points, 640-point k-mesh for the density of states): 9 s on 16 vCPUs (Intel Xeon).", "r²SCAN+SOC single point with density of states (16 atoms, 80 k-points, 640-point k-mesh for the density of states): 28 s on 16 vCPUs (AMD EPYC).", "The learned potential PET-MAD, first guess at the structure, which DFT may not use (16 atoms): 9 s on 4 vCPUs (Intel Xeon).", "r²SCAN single point, 11 runs (16 atoms): from 12 s (96 k-points, light settings) to 1.8 min (96 k-points, spin-polarised, light settings) on 4 vCPUs (AMD EPYC), summing to 7.9 min.", "r²SCAN single point, 4 runs: from 25 s (16 atoms, 96 k-points, spin-polarised, light settings) to 2.7 min (64 atoms, 75 k-points) on 16 vCPUs (AMD EPYC), summing to 5.4 min.", "r²SCAN relaxation, 2 runs: 12 s (16 atoms, 175 k-points, 5 steps) and 3.6 min (64 atoms, 36 k-points, 4 steps) on 16 vCPUs (AMD EPYC).", "r²SCAN single point with band energies (16 atoms, 175 k-points, bands at 78 k-points): 14 s on 16 vCPUs (AMD EPYC).", "The learned potential PET-MAD, relaxations of the shaken end members, with the choice of their supercell (64 atoms): 21 s on 4 vCPUs (Intel Xeon).", "icet and the learned potential PET-MAD, search for a special quasirandom structure, and its relaxation to start DFT from (64 atoms): 27 s on 4 vCPUs (Intel Xeon).", "Together these used 4.7 vCPU-hours.", "Of these, the runs added for a random alloy's supercell (methods run: r²SCAN, a learned potential) used 4.5 vCPU-hours.", "A calculation may also rest on runs that weren't added for it.", "Its runs, timed or not, include those on its pure end members."]}}